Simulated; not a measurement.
{"formula": "ReIr2", "space_group": "Cmcm", "property": "Mössbauer parameters", "of": {"nucleus": "193Ir"}, "method": {"name": "r²SCAN", "program": "dft", "known_error": "These runs use's own PAW data, which differ from the ground state's."}, "notes": ["Spin–orbit coupling is left out, which can move the gradients at and beside Re and Ir. In our tests it moved some heavy elements' by next to nothing, and Bi's in Bi₂Se₃ by over half.", "Where the asymmetry is near 1, the signs and Vzz's axis say little."], "caution": "Some of these results are doubtful; see the notes after them.", "values": {"sites": {"Ir1": {"isomer_shift_mm_per_s": 0.49, "quadrupole_splitting_mm_per_s": -1.02, "Vzz_1e21_V_per_m2": -6.59, "asymmetry": 0.1, "Vzz_axis": "along c"}, "Ir2": {"isomer_shift_mm_per_s": 0.27, "quadrupole_splitting_mm_per_s": 0.74, "Vzz_1e21_V_per_m2": 4.26, "asymmetry": 0.92, "Vzz_axis": "along a (towards a neighbouring Ir)"}}, "mean_isomer_shift_mm_per_s": 0.38}, "structure": {"cell": {"a": 2.735, "b": 14.323, "c": 4.366}, "sites": [["Re", "4c", 0, 0.1124, 0.25], ["Ir", "4c", 0, 0.4459, 0.25], ["Ir", "4c", 0, 0.7758, 0.25]], "relaxed_in": "r²SCAN", "starting_structure": "a calculated one from the Alexandria database"}, "ground_state": {"method": "r²SCAN", "program": "dft", "energy_above_hull_meV_per_atom": 0, "magnetic_order": "none"}, "notes_on_the_results": {"notes": ["The parameters are for atoms at rest. Velocities are for the γ ray of 73 keV. The splitting has the sign of eQVzz, for the ground level's tabulated quadrupole moment Q of +751 mb (Stone, IAEA, INDC(NDS)-0833, 2021). A site's number counts its element's sites in the structure's order.", "At Ir2, a coarser mesh of k-points changes the quadrupole splitting by 0.06 mm/s.", "By Löwdin's projections in the DFT code, Ir1's d orbitals hold 7.86 electrons, and dxy + dx²−y² − (dxz + dyz)/2 − dz² is +0.05, with z along the axis of Vzz; Ir2's d orbitals hold 7.86 electrons, and dxy + dx²−y² − (dxz + dyz)/2 − dz² is −0.02, with z along the axis of Vzz. These counts move charge from anions to cations, so they compare only between sites with like neighbours, and to about 0.03 electron. A positive imbalance makes Vzz more positive, but uneven p orbitals, which aren't counted, often outweigh it.", "The isomer shift is against Ir metal, from the density at the nucleus by a straight line that is fitted to the measured shifts of 7 sites. So few sites make the known error itself unsure, and five of them are complex ions, which we calculated in salts of our own choice."]}, "run_times": {"this_property": ["r²SCAN single point with electric field gradients (6 atoms, 4,800 k-points): 66 s on 4 vCPUs (Intel Xeon).", "r²SCAN single point with electric field gradients on a coarser k-mesh as a check (6 atoms, 2,250 k-points): 49 s on 4 vCPUs (Intel Xeon).", "r²SCAN single point (6 atoms, 1,080 k-points): 48 s on 4 vCPUs (Intel Xeon).", "Together these used 11 vCPU-minutes."]}}